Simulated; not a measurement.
{"formula": "Hf2ZrCoCu2Al3", "space_group": "Amm2", "property": "electric field gradients and quadrupole couplings", "method": {"name": "r²SCAN", "program": "dft", "known_error": "In our tests on 74 crystals, 83 quadrupole couplings of various elements lay typically 10% from the measured ones, and within 25% four times in five, though small ones can be far off."}, "notes": ["The gradients are for atoms at rest. Vzz is the tensor's principal value of largest size. A coupling is the size of eQVzz/h, for the isotope's tabulated quadrupole moment Q (Stone, IAEA, INDC(NDS)-0833, 2021). A site's number counts its element's sites in the structure's order.", "Spin–orbit coupling is left out, which can move the gradients at and beside Hf. In our tests it moved some heavy elements' by next to nothing, and Bi's in Bi₂Se₃ by over half.", "The remaining notes are on the crystal's structure and ground state.", "r²SCAN puts the magnetic metals Cr, Fe and Co too low in energy beside many of their compounds, so one that has been made can seem unstable, most of all where that element is among its competing phases."], "caution": "Some of these results are doubtful; see the notes after them.", "structure": {"cell": {"a": 4.012, "b": 11.172, "c": 6.398}, "sites": [["Hf", "4d", 0, 0.2032, 0], ["Zr", "2a", 0, 0, 0.3894], ["Co", "2a", 0, 0, 0.8017], ["Cu", "4e", 0.5, 0.1685, 0.2963], ["Al", "2b", 0.5, 0, 0.0391], ["Al", "4e", 0.5, 0.1205, 0.6764]], "relaxed_in": "r²SCAN", "starting_structure": "a calculated one from the Open Quantum Materials Database"}, "values": {"sites": {"Hf": {"Vzz_1e21_V_per_m2": -13.2, "asymmetry": 0.19, "isotope": "177Hf", "quadrupole_coupling_size_MHz": 1075, "highest_NQR_line_MHz": 230}, "Zr": {"Vzz_1e21_V_per_m2": -5.29, "asymmetry": 0.44, "isotope": "91Zr", "quadrupole_coupling_size_MHz": 22.5, "highest_NQR_line_MHz": 6.52}, "Co": {"Vzz_1e21_V_per_m2": -2.7, "asymmetry": 0.09, "isotope": "59Co", "quadrupole_coupling_size_MHz": 27.4, "highest_NQR_line_MHz": 5.87}, "Cu": {"Vzz_1e21_V_per_m2": -4.0, "asymmetry": 0.22, "Vzz_axis": "along a", "isotope": "63Cu", "quadrupole_coupling_size_MHz": 21.3, "highest_NQR_line_MHz": 10.7}, "Al1": {"Vzz_1e21_V_per_m2": -1.14, "asymmetry": 0.03, "isotope": "27Al", "quadrupole_coupling_size_MHz": 4.05, "highest_NQR_line_MHz": 1.22}, "Al2": {"Vzz_1e21_V_per_m2": -0.89, "asymmetry": 0.31, "isotope": "27Al", "quadrupole_coupling_size_MHz": 3.16, "highest_NQR_line_MHz": 0.931}}}, "ground_state": {"method": "r²SCAN", "program": "dft", "energy_above_hull_meV_per_atom": 2, "magnetic_order": "none"}, "notes_on_the_results": {"notes": ["By Löwdin's projections, Cu's d orbitals hold 9.62 electrons, and dxy + dx²−y² − (dxz + dyz)/2 − dz² is 0.00, with z along the axis of Vzz. These counts move charge from anions to cations, so they compare only between sites with like neighbours, and to about 0.03 electron. A positive imbalance makes Vzz more positive, but uneven p orbitals, which aren't counted, often outweigh it.", "At Hf, Zr, Co, Al1 and Al2, a coarser mesh of k-points may change the gradient by up to a quarter, or by 0.04 × 10²¹ V/m² where it is small."]}, "run_times": {"this_property": ["r²SCAN single point with electric field gradients, 2 runs (9 atoms): 23 s (1,280 k-points) and 50 s (2,700 k-points) on 16 vCPUs (AMD EPYC).", "r²SCAN single point (9 atoms, 648 k-points): 61 s on 4 vCPUs (AMD EPYC).", "Together these used 24 vCPU-minutes."]}}